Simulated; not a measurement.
{"series": "On AlN(0001), with three F for every four top Al atoms, one Al atom takes 3 of an anionic ligand in exchange for the surface's halide", "what_changes": "the ligand", "about": "These values are gathered from the members' own records, and the series may have further members that aren't given here. A pair of members is compared in the methods that have both. The methods disagree on it if two put it in opposite orders, each by more than any stated margin, and it's otherwise too close to tell if one is within that margin. Signs are counted likewise. A percentage is null where the mean size is within the margin. Agreement between methods doesn't show that they're right.", "quantities": [{"quantity": "the energy to take up the last ligand from its acid, in eV", "methods_and_checks": ["A model of a step in thermal atomic layer etching. Materials and reagents are varied systematically, so this pair needn't be a known or workable etch. Each value is the energy of its equation's right side less the left, so a large positive one is a very unfavourable step. What isn't in square brackets is a gas. Each gas is the one written molecule, though some would condense or form dimers, as those of Al and Ga do strongly. Plane-wave PAW DFT, with no zero-point terms. Learned potentials proposed the structures, r²SCAN+rVV10 converged them, and any other method is a single point on those. RPBE has no dispersion term, so can put a state that dispersion binds, as it does a large adsorbed molecule, far too high. This sort missed our check against the temperatures at which chlorosilanes and TiCl₄ begin to etch fluoride powders, which tests only an order. Over 17 cases, the energy of an atom's whole removal from one flat face in r²SCAN+rVV10 put 28 of 38 like pairs (74%) in the measured order, where the mark was 75% and chance gives 50%. Those cases rest on seven slabs, and no other ligand or sort of surface was tested. With two or more ligands on the atom, one search alone can miss a far lower form. "], "members": [{"member": "Cl", "note": "[Al with 2 Cl] + HCl → [Al with 3 Cl] + HF. With 2 Cl, 4 of the surface's own F have gone to new sites, and that state's energy includes this, on which the methods can differ much. With 3 Cl, 1 of the surface's own F has gone to a new site, and that state's energy includes this, on which the methods can differ much. Its own record lists a doubt.", "r²SCAN+rVV10": 0.05, "HSE06-D3(BJ)": -0.17, "rev-vdW-DF2": 0.02, "RPBE": 0.17, "ωB97M-V": -0.02}, {"member": "OCH₃", "note": "[Al with 2 OCH₃] + CH₃OH → [Al with 3 OCH₃] + HF. With 2 OCH₃, 4 of the surface's own F have gone to new sites, and that state's energy includes this, on which the methods can differ much. With 3 OCH₃, 1 of the surface's own F has gone to a new site, and that state's energy includes this, on which the methods can differ much. By a learned potential, the surface with 3 OCH₃ on its Al atom and 3 F fewer is metastable by about 0.9 eV. Its own record lists a doubt.", "r²SCAN+rVV10": 0.1, "HSE06-D3(BJ)": 0.02, "rev-vdW-DF2": 0.09, "RPBE": 0.52, "ωB97M-V": 0.03}], "agreement": {"margin": 0.03, "all methods but RPBE": {"on_each_member's_sign": {"agree": 0, "disagree": 1, "too_close_to_tell": 1}, "on_each_pair's_order": {"agree": 1, "disagree": 0}}, "all methods": {"on_each_member's_sign": {"agree": 0, "disagree": 1, "too_close_to_tell": 1}, "on_each_pair's_order": {"agree": 1, "disagree": 0}}, "HSE06-D3(BJ) against r²SCAN+rVV10": {"on_each_member's_sign": {"agree": 0, "disagree": 1, "too_close_to_tell": 1}, "on_each_pair's_order": {"agree": 1, "disagree": 0}, "mean_difference": -0.15, "mean_absolute_difference_as_percent_of_the_mean_size": 200.0, "mean_absolute_difference_in_changes_between_members_as_percent_of_their_mean_size": 280.0}, "rev-vdW-DF2 against r²SCAN+rVV10": {"on_each_member's_sign": {"agree": 1, "disagree": 0, "too_close_to_tell": 1}, "on_each_pair's_order": {"agree": 1, "disagree": 0}, "mean_difference": -0.02, "mean_absolute_difference_as_percent_of_the_mean_size": 26.7, "mean_absolute_difference_in_changes_between_members_as_percent_of_their_mean_size": 40.0}, "ωB97M-V against r²SCAN+rVV10": {"on_each_member's_sign": {"agree": 0, "disagree": 0, "too_close_to_tell": 2}, "on_each_pair's_order": {"agree": 1, "disagree": 0}, "mean_difference": -0.07, "mean_absolute_difference_as_percent_of_the_mean_size": 93.3, "mean_absolute_difference_in_changes_between_members_as_percent_of_their_mean_size": 0.0}, "RPBE against r²SCAN+rVV10": {"on_each_member's_sign": {"agree": 2, "disagree": 0}, "on_each_pair's_order": {"agree": 1, "disagree": 0}, "mean_difference": 0.27, "mean_absolute_difference_as_percent_of_the_mean_size": 360.0, "mean_absolute_difference_in_changes_between_members_as_percent_of_their_mean_size": 600.0}}}]}